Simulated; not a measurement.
{"fragment": "O2", "formula": "O2", "covered_by": "O*, 6 in the cell, or 5.8 a nm²", "face": "Ir(111)", "about": "Part of a network of reactions for the thermal atomic layer deposition of Ir on itself. The slab was cut from the crystal at rev-vdW-DF2's lattice (a = 3.859 Å), and is 11.1 Å thick, with its lowest 67% of atoms held. In rev-vdW-DF2's tests of this slab with Cl, CO and an adatom, a finer k-mesh than the energies' moved an energy of adsorption by up to 0.02 eV (1.0%), a wider cell (where the site was the same) by 0.05 eV (2.3%), and more held layers by 0.06 eV (2.9%), where the percentages are of those energies' mean size.", "method": "Plane-wave PAW DFT in our DFT code. rev-vdW-DF2 made the structures and vibrations, from starts that learned potentials proposed, and r²SCAN+rVV10, optB88-vdW and RPBE are single points on those structures. optB88-vdW is close kin to rev-vdW-DF2, so their agreement shows little. RPBE has no dispersion, so it binds large fragments too weakly, to the slab and to each other. A star marks what is adsorbed. Energies are electronic, with no zero-point energy unless they say so. PET-MAD ran with D3 dispersion. The slab is Ir96, with its lowest 64 atoms held, in a cell of 1.03 nm² by 25 Å, with a dipole correction. Its k-mesh is 2×2 shifted for structures and 3×3 shifted for energies, which are extrapolated from a Gaussian smearing of 0.2 eV. Each energy had a search for lower electronic states. rev-vdW-DF2's also tested for a magnet, and the other methods have spin only where it found one. In a bond or a structure the slab's atoms are marked (s) and the layer's (l), and z is from the slab's highest atom under the layer alone. Atoms count as bonded within 1.22 times the sum of their covalent radii plus 0.1 Å, and hollows of different stacking aren't told apart. Wavenumbers are with the slab held still, so by the reduced mass the stretch of a bond to one of its atoms is too low, by up to about half where that atom is much the lighter. The layer is held still too, so the stretch of a heavy atom's bond to one of its light atoms can be several times too low. The layer's copies are spectators, and whatever the equation names is added to them. Every structure has that same count, which stay whole on the slab but are arranged anew, and its energy is taken against the layer alone, as its own search arranged it, which needn't be the lowest way. What is added can squeeze the spectators into the rest of a small cell, which can cost more than on a wide face at this coverage. Only a metal atom that is added, bare or in a complex, may bond to spectators, and not if one of its ligands is their like. Any other bond to one counts as another species, and so as another step. Whether such a layer would form, or last at a process's temperature, isn't tested here.", "the_layer_alone_in_rev-vdW-DF2": {"copies_by_their_bonds": {"O to 3 Ir": 6}}, "known_errors": ["Against 9 binding energies of H, O and small molecules on Ru, Rh and Ir, derived from measurements, the mean absolute error was 0.33 eV (29% of the mean size) in rev-vdW-DF2, 0.49 (43%) in r²SCAN+rVV10, 0.33 (29%) in optB88-vdW and 0.29 (25%) in RPBE. In rev-vdW-DF2, all of them were too strong. RPBE's error is mostly that of NH₃ and two alkanes, which it binds too weakly or not at all. In rev-vdW-DF2, 7 differences between them of over 0.2 eV (0.61 on average) were 25% off, and 100% had the right sign. So rev-vdW-DF2 missed our pass mark (0.2 eV and 25%, with differences under 50% off and 85% right in sign). Trends between faces are barely tested. No measured case had a halogen, a precursor or a large ligand, or was on Mo or a compound.", "That check is of clean faces. Among spectators only two values were checked, water's binding among O on Ru and CO's barrier to burning among O on Rh (with 0.44 of a layer, against the measured 0.5), and the mean absolute error was 0.18 eV (20% of the mean size) in rev-vdW-DF2, 0.33 (37%) in r²SCAN+rVV10, 0.18 (21%) in optB88-vdW and 0.27 (30%) in RPBE. These are too few for a pass.", "A lower arrangement may exist. A fragment that is no step's reactant has seldom had such a start.", "Of 161 random states and tops on covered faces, a search twice as long from another seed found one lower by over 0.1 eV for 29 (18%), by 1.12 eV at most, and only a higher one for 25. It found one for 1 of the 2 that had none.", "In 14 random cases with no spin in the narrower cells, VASP's r²SCAN+rVV10 gave the saddles' heights over their two ends within 0.008 eV of this program's on average (1.0% of their mean size), and 0.04 eV at worst."], "search": "The learned potential PET-MAD relaxed 56 starts, and then 32 changes to the lowest. The starts brought the free molecule down onto the layer or into a hole in it, or took its poses from the clean face, so a lower form may lie behind a barrier. Another learned potential relaxed the lowest again. DFT relaxed 5 of the proposed structures.", "reaction": "O2(g) → O2*", "its_energy_eV": {"covered": {"rev-vdW-DF2": -1.35, "r²SCAN+rVV10": -1.3, "optB88-vdW": -1.35, "RPBE": -0.55, "range": "0.80 eV, 70% of their mean size (0.05 eV without RPBE)", "signs": "agree"}, "clean": {"rev-vdW-DF2": -1.59, "r²SCAN+rVV10": -1.55, "optB88-vdW": -1.61, "RPBE": -0.87}}, "rise_from_the_clean_face_eV": {"rev-vdW-DF2": 0.24, "r²SCAN+rVV10": 0.24, "optB88-vdW": 0.26, "RPBE": 0.32, "range": "0.08 eV, 30% of their mean size (0.02 eV without RPBE)", "signs": "agree"}, "in_rev-vdW-DF2": {"bonded": "O to 1 Ir (×2)", "bonded_on_the_clean_face": "O to 1 Ir (×2)", "bonds_to_the_slab_Å": {"O1–Ir(s)": [1.98], "O2–Ir(s)": [1.98]}, "own_bonds_Å": {"O1–O2": 1.4}, "bader_charge_e": -0.64, "bader_charges_e": {"O1": -0.32, "O2": -0.32}, "work_function_eV": {"the_layer_alone": 6.13, "with_it": 6.35}, "wavenumbers_cm-1": "149 236 256 444 579 724", "to_the_nearest_spectators_Å": ["O1–O(l) 3.38", "O2–O(l) 3.39", "O2–O(l) 3.69"], "structure_Å": "O1 0.00 0.00 1.83; O2 -0.71 1.21 1.83; Ir(s) 0.35 -0.51 -0.05; Ir(s) -0.97 1.77 -0.05; O(l) 3.16 1.05 1.21; O(l) 1.78 3.42 1.21; O(l) -3.66 3.34 1.22"}, "run_times": ["a search for a fragment's layers with the learned potential PET-MAD (114 atoms): 1,346 s on 16 vCPUs (AMD EPYC).", "anneals by molecular dynamics, and relaxations with a learned potential, and not DFT (102 atoms): 136 s on one shared H100.", "relaxations with a learned potential, and not DFT, 2 runs (102 to 104 atoms): 1 s each on one shared H100.", "rev-vdW-DF2 relaxation of a slab in our DFT code, 9 runs (102 to 104 atoms): 75 to 270 s each on 16 vCPUs (AMD EPYC).", "rev-vdW-DF2 single point on a slab in our DFT code, with a search for lower electronic states, 4 runs (102 to 104 atoms): 37 to 447 s each on 16 vCPUs (AMD EPYC).", "a search for a fragment's poses with the learned potential PET-MAD (98 atoms): 191 s on 16 vCPUs (AMD EPYC).", "a search for a fragment's poses among spectators with the learned potential PET-MAD, 2 runs (104 atoms): 186 to 217 s each on 16 vCPUs (AMD EPYC).", "r²SCAN+rVV10 single point on a slab in our DFT code, with a search for lower electronic states, 2 runs (102 to 104 atoms): 216 to 274 s each on 16 vCPUs (AMD EPYC).", "optB88-vdW single point on a slab in our DFT code, with a search for lower electronic states, 2 runs (102 to 104 atoms): 58 to 59 s each on 16 vCPUs (AMD EPYC).", "RPBE single point on a slab in our DFT code, with a search for lower electronic states, 2 runs (102 to 104 atoms): 57 to 68 s each on 16 vCPUs (AMD EPYC).", "rev-vdW-DF2 force constants of an adsorbate by finite differences in our DFT code (104 atoms): 309 s on 16 vCPUs (AMD EPYC)."]}